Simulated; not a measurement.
{"formula": "V2Ni5Pt5", "space_group": "C2/m", "property": "Bader charges", "method": {"name": "r²SCAN, with Bader's analysis of the density", "program": "our DFT code", "known_error": "In our tests on over 100 crystals, our DFT code's and VASP's mean charges of an element differed by 0.01 e in the median, and by about 0.3 e at most, in perchlorates, where our DFT code's match a calculation with all the electrons."}, "notes": ["Sites are numbered by element in the order of the structure's list, and are given only where an element's atoms differ by 0.05 e or more.", "A Bader charge is not an oxidation state: in a salt it's usually smaller, and in an alloy it also counts how the atoms share the space.", "Our own script averages the atoms' charges, and gives any maximum of the density on a bond between two like atoms of a non-metal or metalloid to those atoms.", "Electrons between the atoms, as in an electride, count as an atom's unless the density has a maximum there.", "The values leave out spin–orbit coupling.", "The remaining notes are on the crystal's structure and ground state.", "r²SCAN can give a metal moments that are too large, or that the real one lacks, and can choose the wrong order."], "structure": {"cell": {"a": 11.291, "b": 3.628, "c": 8.452, "beta": 116.1}, "sites": [["V", "4i", 0.0871, 0, 0.7537], ["Ni", "2a", 0, 0, 0], ["Ni", "4i", 0.1692, 0, 0.5044], ["Ni", "4i", 0.2613, 0, 0.2617], ["Pt", "2d", 0, 0.5, 0.5], ["Pt", "4i", 0.336, 0, 0.0003], ["Pt", "4i", 0.4124, 0, 0.7436]], "relaxed_in": "r²SCAN", "starting_structure": "a calculated one from the Alexandria database"}, "values": {"mean_charges_e": {"V": 1.35, "Ni": 0.13, "Pt": -0.68}, "charges_of_unlike_sites_e": {"Ni1": 0.24, "Ni2": 0.13, "Ni3": 0.08, "Pt1": -0.84, "Pt2": -0.64, "Pt3": -0.63}, "mean_basin_volumes_Å3": {"V": 8.9, "Ni": 10.7, "Pt": 16.8}}, "ground_state": {"method": "r²SCAN", "program": "our DFT code", "energy_above_hull_meV_per_atom": 51, "magnetic_order": "ferrimagnetic"}, "run_times": {"this_property": ["Our DFT code, r²SCAN single point with Bader charges (12 atoms, 675 k-points, spin-polarised): 1.8 min on 16 vCPUs (AMD EPYC)."]}}